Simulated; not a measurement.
{"formula": "ScGa3N4", "space_group": "Cm", "property": "point defect", "of": {"defect": "Ga vacancy", "site": ["Ga", "2a", 0.4974, 0, 0.4916]}, "method": {"name": "r²SCAN supercell at one k-point, searched from several starting structures in PBEsol, corrected for its size, and set against HSE06's band edges, with the energies of the states that are stable or nearly so from a larger supercell of 144 atoms", "program": "VASP 6.6.1, with our DFT code for the band edges and the permittivity, and pydefect 0.10.1 for the correction", "known_error": "This sort of defect wasn't checked systematically, but donors' levels deeper than 0.1 eV were 0.4 eV from measured ones on average, and anion vacancies' 0.6 eV; formation energies were 0.5 eV off for Schottky and Frenkel pairs, nearly all in halides, and a like calculation of neutral oxygen vacancies was 0.8 eV off; those tests had no larger supercell."}, "notes": ["At a charge of −1 or above, the vacancy's holes can bond the anions around it in many ways. So further starting structures brought those anions together, or moved one towards the empty site. The most promising new structures, if any, were also relaxed in r²SCAN, and count where it finds them clearly lower. A still lower one isn't ruled out.", "The remaining notes are on the crystal's structure and ground state.", "The gap in r²SCAN is typically 20 to 30% too narrow, by our tests."], "caution": "Some of these results are doubtful; see the notes after them.", "structure": {"cell": {"a": 11.922, "b": 3.263, "c": 5.664, "beta": 118.33}, "sites": [["Sc", "2a", 0, 0, 0], ["Ga", "2a", 0.2433, 0, 0.9038], ["Ga", "2a", 0.4974, 0, 0.4916], ["Ga", "2a", 0.7493, 0, 0.4161], ["N", "2a", 0.057, 0, 0.7067], ["N", "2a", 0.3067, 0, 0.3015], ["N", "2a", 0.5645, 0, 0.242], ["N", "2a", 0.8014, 0, 0.8011]], "relaxed_in": "r²SCAN", "starting_structure": "an ordered model of a disordered alloy, made by putting other elements into a structure from the Materials Project or the Crystallography Open Database and relaxing it with the learned potential PET-OMat"}, "values": {"host_band_gap_eV": 3.39, "stable_charges": [3, 2, 1, -1, -2, -3], "further_charges_may_be_stable": true, "transition_levels": [{"charges": "+3/+2", "above_valence_band_eV": 0.43, "below_conduction_band_eV": 2.96}, {"charges": "+2/+1", "above_valence_band_eV": 1.44, "below_conduction_band_eV": 1.95}, {"charges": "+1/-1", "above_valence_band_eV": 1.52, "below_conduction_band_eV": 1.87}, {"charges": "-1/-2", "above_valence_band_eV": 1.81, "below_conduction_band_eV": 1.57}, {"charges": "-2/-3", "above_valence_band_eV": 2.14, "below_conduction_band_eV": 1.25}], "formation_energy_with_fermi_level_at_valence_band_top_eV": {"+3": 3.71, "+2": 4.14, "+1": 5.58, "0": 7.41, "-1": 8.61, "-2": 10.43, "-3": 12.57}, "formation_energy_with_fermi_level_in_mid_gap_eV": 6.92, "growth_for_these_energies": {"favours_the_defect": "most", "chemical_potentials_from_elements_at_0_K_eV": {"Ga": -0.28}, "in_equilibrium_with": ["the phases into which the crystal would decompose, in its place", "N₂ gas at 1000 K and 1 bar", "solid GaN from the Materials Project"]}, "opposite_growth": {"chemical_potentials_from_elements_at_0_K_eV": {"Ga": 0.0}, "in_equilibrium_with": ["the phases into which the crystal would decompose, in its place", "elemental Ga"], "adds_to_formation_energy_eV": 0.28}, "unpaired_electrons": {"+3": 0, "+2": 1, "+1": 0, "-1": 2, "-2": 1, "-3": 0}, "capture_of_a_carrier": {"charge_before": -2, "captures": "hole", "zero_phonon_line_eV": 1.81, "relaxation_energy_eV": 0.32, "mean_phonon_energy_meV": 59, "huang_rhys_factor": 5.3, "classical_barrier_to_nonradiative_capture_eV": 1.76, "emission_peak_if_radiative_eV": 1.5, "emission_width_at_300_K_eV": 0.36}}, "ground_state": {"method": "r²SCAN", "program": "our DFT code", "energy_above_hull_meV_per_atom": 135, "magnetic_order": "none"}, "notes_on_the_results": {"notes": ["Charges from +3 to −3 were calculated, in a supercell of 72 atoms whose images lie 9.8 Å apart. There, at one mean-value k-point, away from Γ, VASP relaxed 148 defect structures with PBEsol, and then, with r²SCAN, the best at each charge that the defect held. A relaxation stops, often at its first step in the second functional, once it is predicted to gain under 4 meV more in the first or 8 meV in the second, and that gain is counted. One that runs out of steps may have up to 50 meV left. The size correction (after Kumagai and Oba) uses a static permittivity of 10.5 to 11.8 by axis. Each of three sites of Ga had its own search through the charges. The numbers here are for the site Ga2, on which the defect costs least in r²SCAN, to within 0.1 eV, in mid-gap.", "Aligned by the mean electrostatic potential, HSE06's valence-band top lies 0.54 eV below r²SCAN's, and its conduction-band bottom 0.28 eV above r²SCAN's, whose gap is 2.57 eV with the supercell's settings. Unless it is said below, a deep level stays put while those edges move, so its depth changes by that edge's shift.", "With r²SCAN, VASP also relaxed the states that are stable or nearly so in a larger supercell, of 144 atoms whose images lie 12.4 Å apart, and corrected them likewise. That changed their energies by +0.49 eV at +3, +0.42 eV at +2, +0.24 eV at +1, +0.34 eV at 0, +0.05 eV at −1, −0.01 eV at −2, +0.05 eV at −2 with the hole trapped, −0.08 eV at −2 with the hole trapped in another way and −0.15 eV at −3. The results include those changes, while the structures, the relaxation that follows a capture and any other state's energy are the first cell's. Counting from the valence-band top, the first cell alone gave (+3/+2) at 0.50 eV; (+2/+1) at 1.61 eV; (+1/−1) at 1.61 eV; (−1/−2) at 1.88 eV; (−2/−3) at 2.28 eV. A still larger cell might move (+2/+1) and (−2/−3) by up to as much again, either way.", "The level (+1/−1) takes more than one electron at once (negative U), and there the charge 0 lies 0.31 eV higher.", "At a charge of −3, its 4 nearest N (at first 1.93 to 2.00 Å away) move by 0.2 to 0.5 Å outwards. At a charge of −2, with one unpaired electron and 72% of the atoms' spin on two N, its 4 nearest N (at first 1.93 to 2.00 Å away) move by 0.1 to 0.5 Å outwards. At a charge of −1, with two unpaired electrons and 81% of the atoms' spin on three N, its 4 nearest N (at first 1.93 to 2.00 Å away) move by 0.1 to 0.4 Å outwards. At a charge of +1, one N atom nearby moves 2.2 Å, into the empty site, and then has 2 N at 1.32 to 1.38 Å. At a charge of +2, with one unpaired electron and 61% of the atoms' spin on one N, one N atom nearby moves 1.9 Å, into the empty site, and then has 2 N at 1.36 to 1.42 Å.", "These energies put the crystal 135 meV per atom above its competing phases of other formulas, so it is taken as level with them, which narrows the chemical potentials' range or fixes them.", "At a charge of −2 the defect can capture a hole from the valence-band top, which frees 1.81 eV. The atoms then move, by 0.9 amu^½ Å in mass-weighted distance, and give 0.32 eV to phonons, so the emission peaks at 1.50 eV. Of that relaxation, 0.16 eV is the correction for the cell's size, mostly for the ions' polarisation beyond it. The motion and its forces are only those within the cell. By the forces that set off that motion, the phonons' mean energy is 59 meV, and so the Huang–Rhys factor is 5.3. That makes the band 0.32 eV wide at half its height in the cold, and 0.36 eV at 300 K. The two states' parabolas cross 1.8 eV up, which is the classical barrier to capture without light. Any error in HSE06's gap passes into these energies. Stiff modes rule the phonons' mean energy, so the Huang–Rhys factor is a lower bound. In our tests in GaN, this method's emission peaks were 0.15 to 0.9 eV too low.", "The levels on the other sites are only for information, and are from r²SCAN's energies in the first supercell, counted from HSE06's valence-band top. On Ga1 it costs 0.05 eV less in mid-gap, and has (+3/+2) at 1.11 eV; (+2/+1) at 1.30 eV; (+1/0) at 1.39 eV; (0/−1) at 1.57 eV; (−1/−2) at 2.00 eV; (−2/−3) at 2.34 eV. On Ga3 it costs 0.06 eV less in mid-gap, and has (+3/+2) at 1.42 eV; (+2/0) at 1.53 eV; (0/−1) at 1.67 eV; (−1/−2) unsettled at 1.96 eV; (−2/−3) at 2.49 eV.", "With the Fermi level at the valence-band top, N on Ga's site and a distant vacancy of N together cost 1.3 eV less, so there this vacancy may turn into such a pair.", "N₂ is taken as no richer than at 1000 K and 1 bar, and all else is at 0 K. No growth is in equilibrium with so unstable a crystal. Its own atoms' chemical potentials are on average 0.14 eV higher than those that are used, and one element's may be many times that, which would shift the formation energies, but not the levels.", "The size correction reaches 2.2 eV in the first supercell, so the energy at a charge of −3 is less sure. The level (+3/+2) lies inside r²SCAN's own valence band, and would leave the gap if it moved with that edge to HSE06's. Its structure at a charge of +3 isn't described here, and may differ by bonds that are broken or made. Each charge's spin was chosen at a k-point that splits degenerate levels, and in PBEsol unless another came close there, so a higher one may be the true one. Only the nearest neighbours are listed, so longer bonds may be left out. An element's sites are numbered in the order in which the structure lists them. HSE06 often makes so wide a gap too narrow, by a few tenths of an eV or, in the widest, by over 2 eV, so levels may lie further from one edge or both than is given, and one just inside the true gap may be missed. The edges' error also passes into the formation energies of charged states, and of those with a shallow or localised carrier."]}, "run_times": {"this_property": ["Our DFT code, r²SCAN single point (8 atoms, 96 k-points): 5 s on 4 vCPUs (Intel Xeon 6975P-C).", "Our DFT code, HSE06 single point with band energies (8 atoms, 108 k-points, bands at 4 k-points): 42 s on 16 vCPUs (AMD EPYC).", "Our DFT code, r²SCAN single point with band energies (8 atoms, 225 k-points, bands at 4 k-points): 8 s on 4 vCPUs (AMD EPYC 9R45).", "Our DFT code, r²SCAN DFPT Γ-point phonons, permittivity and Born charges with their ground state (8 atoms, 160 k-points, further k-points of its own for the field's response): 17 s on 16 vCPUs (AMD EPYC).", "pydefect, finite-size charge corrections, 203 runs: 2 to 6 s each on 4 vCPUs, summing to 8.8 min.", "Its runs, timed or not, include those on the perfect crystal, and any on an element, but not those behind its hull of competing phases."]}}